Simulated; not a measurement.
{"formula": "Na3Fe(BO3)(PO4)", "space_group": "P2_1/m", "property": "electric field gradients and quadrupole couplings", "method": {"name": "r²SCAN+U (U = 2.5 eV on Fe)", "program": "dft", "known_error": "In our tests on 74 crystals, none a known magnet or with a U, 83 quadrupole couplings lay typically 10% from the measured ones, but small ones can be far off, and in four salts with nearly degenerate d orbitals Fe's Mössbauer splittings were mostly 1.6 to 3 times too large."}, "notes": ["The gradients are for atoms at rest. Vzz is the tensor's principal value of largest size. A coupling is the size of eQVzz/h, for the isotope's tabulated quadrupole moment Q (Stone, IAEA, INDC(NDS)-0833, 2021). A site's number counts its element's sites in the structure's order.", "The gradients are those of the magnetic state, whose order, uneven filling of the orbitals or slight distortion can give a site a gradient or an asymmetry that the structure's symmetry forbids. Where it makes a site's atoms differ, the largest is given. An NQR line leaves out the hyperfine field of that order, which would split it.", "The remaining notes are on the crystal's structure and ground state.", "In our tests on oxides, the gap in r²SCAN with a U missed measured ones by 0.5 eV on average, and was about as often too wide as too narrow.", "r²SCAN+U can choose the wrong magnetic order, or give one to a crystal that really has none."], "caution": "Some of these results are doubtful; see the notes after them.", "values": {"sites": {"Na1": {"Vzz_1e21_V_per_m2": 1.87, "asymmetry": 0.78, "isotope": "23Na", "quadrupole_coupling_size_MHz": 4.7, "highest_NQR_line_MHz": 2.58}, "Na2": {"Vzz_1e21_V_per_m2": -1.42, "asymmetry": 0.72, "isotope": "23Na", "quadrupole_coupling_size_MHz": 3.56, "highest_NQR_line_MHz": 1.93}, "Fe": {"Vzz_1e21_V_per_m2": 4.49, "asymmetry": 0.95}, "B": {"Vzz_1e21_V_per_m2": 2.6, "asymmetry": 0.34, "Vzz_axis": "along b", "isotope": "11B", "quadrupole_coupling_size_MHz": 2.55, "highest_NQR_line_MHz": 1.3}, "P": {"Vzz_1e21_V_per_m2": 0.45, "asymmetry": 0.99}, "O1": {"Vzz_1e21_V_per_m2": 9.52, "asymmetry": 0.08, "isotope": "17O", "quadrupole_coupling_size_MHz": 5.89, "highest_NQR_line_MHz": 1.77}, "O2": {"Vzz_1e21_V_per_m2": 3.94, "asymmetry": 0.47, "isotope": "17O", "quadrupole_coupling_size_MHz": 2.44, "highest_NQR_line_MHz": 0.704}, "O3": {"Vzz_1e21_V_per_m2": 9.04, "asymmetry": 0.34, "isotope": "17O", "quadrupole_coupling_size_MHz": 5.6, "highest_NQR_line_MHz": 1.64}, "O4": {"Vzz_1e21_V_per_m2": -5.17, "asymmetry": 0.56, "isotope": "17O", "quadrupole_coupling_size_MHz": 3.2, "highest_NQR_line_MHz": 0.91}, "O5": {"Vzz_1e21_V_per_m2": 2.97, "asymmetry": 0.27, "isotope": "17O", "quadrupole_coupling_size_MHz": 1.84, "highest_NQR_line_MHz": 0.544}, "O6": {"Vzz_1e21_V_per_m2": 9.07, "asymmetry": 0.19, "isotope": "17O", "quadrupole_coupling_size_MHz": 5.62, "highest_NQR_line_MHz": 1.67}}}, "structure": {"cell": {"a": 5.2, "b": 6.588, "c": 8.838, "beta": 91.1}, "sites": [["Na", "2e", 0.2417, 0.25, 0.0736], ["Na", "4f", 0.2481, 0.5017, 0.7475], ["Fe", "2e", 0.7754, 0.25, 0.6622], ["B", "2e", 0.7308, 0.25, 0.9348], ["P", "2e", 0.2835, 0.25, 0.4228], ["O", "2e", 0.1318, 0.25, 0.5698], ["O", "2e", 0.5273, 0.25, 0.8282], ["O", "2e", 0.5756, 0.25, 0.4628], ["O", "2e", 0.6987, 0.25, 0.0844], ["O", "2e", 0.9679, 0.25, 0.8641], ["O", "4f", 0.217, 0.0634, 0.3248]], "relaxed_in": "r²SCAN+U (U = 2.5 eV on Fe)", "starting_structure": "a calculated one from the Materials Project"}, "ground_state": {"method": "r²SCAN+U", "program": "dft", "energy_above_hull_meV_per_atom": 26, "magnetic_order": "antiferromagnetic"}, "notes_on_the_results": {"notes": ["By Löwdin's projections, B's p orbital along the axis of Vzz holds 0.60 electrons, and the two across it 0.65 each on average. These counts move charge from anions to cations, so they compare only between sites with like neighbours, and to about 0.03 electron. In our tests an imbalance of under 0.2 electron followed the gradient poorly.", "Where the asymmetry is near 1, Vzz's sign and axis say little."]}, "run_times": {"this_property": ["r²SCAN+U single point with electric field gradients (52 atoms, 60 k-points, spin-polarised): 54 s on 16 vCPUs (Intel Xeon).", "r²SCAN+U single point (52 atoms, 60 k-points, spin-polarised): 2.4 min on 16 vCPUs (Intel Xeon).", "Together these used 52 vCPU-minutes."]}}